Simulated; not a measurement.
{"step": "Al(N(CH3)2)2Br* → Al(N(CH3)2)2* + Br*", "face": "Al₃Ta(110)", "about": "Part of a network of reactions for the thermal atomic layer deposition of Al3Ta on itself. The slab was cut from the crystal at rev-vdW-DF2's lattice (a = 3.846, c = 8.550 Å), and is 8.1 Å thick, with its lowest 57% of atoms held and Al outermost. In rev-vdW-DF2 it had the lowest surface energy of 23 endings of 9 low-index faces that aren't polar, each in its smallest cell, at chemical potentials midway between those of the film's equilibria with its two neighbouring solids. In rev-vdW-DF2's tests of this slab with Cl, CO and an adatom, a finer k-mesh than the energies' moved an energy of adsorption by up to 0.01 eV (0.7%), a wider cell (where the site was the same) by 0.01 eV (0.6%), and more held layers by 0.04 eV (2.3%), where the percentages are of those energies' mean size.", "method": "Plane-wave PAW DFT in our DFT code. rev-vdW-DF2 made the structures and vibrations, from starts that learned potentials proposed, and r²SCAN+rVV10, optB88-vdW and RPBE are single points on those structures. optB88-vdW is close kin to rev-vdW-DF2, so their agreement shows little, and RPBE has no dispersion, so it binds large fragments too weakly. A star marks what is adsorbed. Each fragment is alone in its cell on a clean face, where a film that grows is crowded and rough. Energies are electronic, with no zero-point energy unless they say so. The slab is Al66Ta18, with its lowest 48 atoms held, in a cell of 1.40 nm² by 25 Å, with a dipole correction. Its k-mesh is 2×2 shifted for structures and 3×3 for energies, which are extrapolated from a Gaussian smearing of 0.2 eV. Each energy had a search for lower electronic states. rev-vdW-DF2's also tested for a magnet, and the other methods have spin only where it found one. Wavenumbers are with the slab held still, so by the reduced mass the stretch of a bond to one of its atoms is too low, by up to about half where that atom is much the lighter. Reactants and products are each at their lowest found, and apart, from runs that aren't among those timed here. Free molecules and solids were relaxed in rev-vdW-DF2 too, in cells and meshes of their own, and each method has one cutoff for them and the slab. Atoms count as bonded within 1.22 times the sum of their covalent radii plus 0.1 Å, and hollows of different stacking aren't told apart.", "search": "The learned potential PET-MAD began 18 scans and 40 guesses with the bonds half made, and refined the lowest, which it also tried at 24 other places. Another learned potential climbed from 32 copies of the lowest tops. DFT tried 2 of the lowest paths, and a lower one may exist. Moves between sites and conformers are taken to be faster than the step. One calculator jumped between all these structures, which is the likely cause of any warning on its trajectory's energy.", "known_errors": ["Against 15 barriers of small molecules on Ru, Rh, Ir and NiAl, derived from measurements (three are those of functionals that match molecular beams, one of them RPBE), the mean absolute error was 0.41 eV (46% of the mean size) in rev-vdW-DF2, 0.50 (55%) in r²SCAN+rVV10, 0.35 (39%) in optB88-vdW and 0.16 (18%) in RPBE. On average rev-vdW-DF2 put the 7 from the gas 0.56 eV (77%) too low, the 5 splittings on the surface 0.29 eV (31%) too low and the 3 recombinations 0.28 eV (22%) too high. In rev-vdW-DF2, 29 differences between them of over 0.2 eV (0.87 on average) were 58% off, and 86% had the right sign. So rev-vdW-DF2 missed our pass mark (0.2 eV and 25%, with differences under 50% off and 85% right in sign). RPBE met it. Trends between faces are barely tested. No measured case had a halogen, a precursor or a large ligand, or was on Mo or a silicide.", "In all 26 whole reactions that were checked against tabulated enthalpies (of metal halides, carbonyls and RuO₄), all four methods put the way from the gaseous precursor to the film too far uphill, by a mean 1.6 to 1.9 eV a molecule (47% to 57% of the mean size). Their spread doesn't show this error, and how it's shared among the steps is unknown.", "A random 162 steps were searched again on PET-MAD alone, about three times as hard and from another seed. In rev-vdW-DF2 its top was over 0.1 eV lower (about 14% of a typical barrier) in 24, and that much higher in 11. Only 10 of the lower ones were converged saddles that lead to the products, and those were at most 0.5 eV lower.", "As a test of the program alone, VASP made r²SCAN+rVV10 single points on the same structures for 1099 steps of smaller fragments without spin. Its barriers differed from our DFT code's by a mean 0.004 eV (0.6% of their mean size), and by at most 0.03."], "outcome": "The top is a saddle that was converged on DFT's forces, with a negative curvature along its mode. DFT relaxations from its two sides gave the structures before and after it. Those could stop at 0.05 eV/Å, so either may be a shelf and no true minimum.", "top_above_the_reactants_eV": {"rev-vdW-DF2": 0.52, "r²SCAN+rVV10": 0.62, "optB88-vdW": 0.53, "RPBE": 0.4, "range": "0.22 eV, 43% of their mean size (0.10 eV without RPBE)"}, "top_above_the_free_molecule_eV": {"rev-vdW-DF2": -2.63, "r²SCAN+rVV10": -2.74, "optB88-vdW": -2.64, "RPBE": -1.16, "range": "1.58 eV, 69% of their mean size (0.11 eV without RPBE)", "signs": "agree"}, "reaction_energy_eV": {"rev-vdW-DF2": 0.56, "r²SCAN+rVV10": 0.66, "optB88-vdW": 0.6, "RPBE": 0.32, "range": "0.34 eV, 64% of their mean size (0.10 eV without RPBE)", "signs": "agree"}, "rates": {"about": "By transition-state theory, at kT/h over the highest in free energy of the top and the two sides, with no tunnelling, diffusion or count of equivalent paths. Where two fragments meet, a constant is per site, and is to be multiplied by both coverages. The adsorbate's atoms vibrate harmonically on a rigid slab, with imaginary modes and those under 50 cm⁻¹ raised to that, which understates the entropy of what is loosely bound.", "°C": [200, 300, 400], "forward": {"rev-vdW-DF2_zero_point_change_to_the_top_eV": -0.03, "rev-vdW-DF2_prefactor_over_the_top_at_300_°C_per_s": "6.9e+12", "log10_rate_constant_per_s": {"rev-vdW-DF2": [7.7, 8.6, 9.3], "r²SCAN+rVV10": [6.6, 7.7, 8.5], "optB88-vdW": [7.5, 8.5, 9.1], "RPBE": [8.9, 9.6, 10.1], "range": [2.3, 1.9, 1.6], "range_without_RPBE": [1.1, 0.9, 0.8]}}, "backward": {"rev-vdW-DF2_zero_point_change_to_the_top_eV": 0.01, "rev-vdW-DF2_prefactor_over_the_top_at_300_°C_per_s": "6.9e+11", "log10_rate_constant_per_s": {"rev-vdW-DF2": [12.2, 12.1, 12.1], "r²SCAN+rVV10": [12.2, 12.2, 12.1], "optB88-vdW": [12.5, 12.4, 12.3], "RPBE": [10.9, 11.1, 11.2], "range": [1.6, 1.3, 1.1], "range_without_RPBE": [0.3, 0.3, 0.2]}}, "from_the_gas": {"about": "Of an ideal gas that is trapped at every collision, and then either leaves or takes this step, on 15 sites a nm².", "collisions_per_site_and_s_at_10_Pa": [5800.0, 5300.0, 4800.0], "log10_chance_per_collision": {"rev-vdW-DF2": [0.0, 0.0, 0.0], "r²SCAN+rVV10": [0.0, 0.0, 0.0], "optB88-vdW": [0.0, 0.0, 0.0], "RPBE": [0.0, 0.0, 0.0], "range": [0.0, 0.0, 0.0], "range_without_RPBE": [0.0, 0.0, 0.0]}}}, "in_rev-vdW-DF2": {"apart": {"Al(N(CH3)2)2Br*": "Al to 4 Al and 1 Ta; N to 1 Al (×2)", "Al(N(CH3)2)2*": "Al to 4 Al and 1 Ta; N to 1 Al (×2)", "Br*": "Br to 2 Al"}, "along_the_path": {"before": {"eV_against_the_top_on_the_structures_mesh": -0.24, "parting_Al1–Br2_Å": 2.52, "bonded": "Al to 3 Al and 1 Ta; Br to 1 Al; N to 1 Al (×2)"}, "top": {"eV_against_the_top_on_the_structures_mesh": 0.0, "parting_Al1–Br2_Å": 3.7, "bonded": "Al to 4 Al and 1 Ta; Br to 1 Al; N to 1 Al (×2)"}, "after": {"eV_against_the_top_on_the_structures_mesh": -0.1, "parting_Al1–Br2_Å": 5.04, "bonded": "Al to 4 Al and 1 Ta; Br to 1 Al; N to 1 Al (×2)"}}, "at_the_top": {"bonds_to_the_slab_Å": {"Al1–Ta(s)": [2.6], "Al1–Al(s)": [2.78, 2.81, 2.85, 3.05], "Br2–Al(s)": [2.52], "N7–Al(s)": [2.13], "N16–Al(s)": [2.13]}, "own_bonds_Å": {"Al1–N7": 1.96, "C3–N7": 1.48, "N7–C8": 1.48, "Al1–N16": 1.96, "C12–N16": 1.48, "N16–C17": 1.48}, "bader_charge_e": "not given, as its basins were doubtful", "work_function_eV": {"clean": 4.01, "with_it": 3.45}, "d_band_centre_of_the_bonded_atoms_when_clean_eV": 0.47, "largest_move_of_a_slab_atom_Å": 0.2, "wavenumbers_cm-1": "24i 45 77 90 103 115 123 141 159 184 189 199 231 243 248 265 281 284 343 369 401 422 500 534 879 881 1014 1016 1073 1073 1084 1089 1133 1135 1201 1204 1384 1385 1408 1412 1414 1416 1429 1433 1435 1439 1451 1455 2880 2887 2900 2902 2940 2943 2953 2955 2957 2966 3008 3021", "structure_Å": "Al1 0.00 0.00 1.33; Br2 2.93 1.96 2.43; C3 -0.74 2.34 3.06; H4 -1.53 3.09 3.21; H5 -0.46 1.92 4.04; H6 0.14 2.84 2.64; N7 -1.23 1.28 2.15; C8 -2.43 0.65 2.74; H9 -2.19 0.20 3.72; H10 -3.23 1.40 2.90; H11 -2.83 -0.13 2.08; C12 -0.04 -2.41 2.93; H13 -1.02 -2.49 2.43; H14 -0.21 -2.00 3.94; H15 0.38 -3.43 3.02; N16 0.88 -1.54 2.16; C17 2.14 -1.42 2.93; H18 2.87 -0.81 2.38; H19 2.57 -2.43 3.09; H20 1.97 -0.95 3.91; Ta(s) -0.14 -0.05 -1.27; Al(s) -1.56 2.05 0.19; Al(s) 1.23 -2.21 0.17; Al(s) 1.24 2.15 -0.09; Al(s) -1.57 -2.19 -0.10; Al(s) 3.93 2.08 0.12"}}, "notes": ["No barrier was sought between the gas and its adsorbed state.", "In rev-vdW-DF2, r²SCAN+rVV10, optB88-vdW the top lies below the reactants or the products, so the barrier is only the rise to the higher of those."], "run_times": ["a search for a fragment's poses with the learned potential PET-MAD (104 atoms): 1,008 s on 16 vCPUs (AMD EPYC).", "a search for a step's saddles with the learned potential PET-MAD (104 atoms): 1,743 s on 16 vCPUs (Intel Xeon).", "rev-vdW-DF2 search for a saddle and its ends in our DFT code, with the learned potential PET-MAD choosing the steps (104 atoms): 973 s on 16 vCPUs (Intel Xeon).", "rev-vdW-DF2 relaxation of a slab in our DFT code (84 atoms): 35 s on 16 vCPUs (AMD EPYC).", "rev-vdW-DF2 single point on a slab in our DFT code, with a search for lower electronic states, 3 runs (84 to 104 atoms): 18 to 739 s each on 16 vCPUs (AMD EPYC, Intel Xeon).", "r²SCAN+rVV10 single point on a slab in our DFT code, with a search for lower electronic states, 2 runs (84 to 104 atoms): 126 to 504 s each on 16 vCPUs (AMD EPYC, Intel Xeon).", "optB88-vdW single point on a slab in our DFT code, with a search for lower electronic states, 2 runs (84 to 104 atoms): 29 to 102 s each on 16 vCPUs (AMD EPYC, Intel Xeon).", "RPBE single point on a slab in our DFT code, with a search for lower electronic states, 2 runs (84 to 104 atoms): 28 to 37 s each on 16 vCPUs (AMD EPYC).", "searches for saddles and their ends with a learned potential, and not DFT (104 atoms): 16 s on one shared H100.", "rev-vdW-DF2 force constants of an adsorbate by finite differences in our DFT code, 4 runs (104 atoms): 467 to 835 s each on 16 vCPUs (AMD EPYC, Intel Xeon)."]}